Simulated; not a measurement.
{"material": "rutile TiO₂ with 2 Al for Ti and 1 O vacancy in 8 formula units, in the lowest arrangement found, as a (101) film at +2% biaxial strain", "wanted": "its permittivity, soft modes and gap, as a capacitor's dielectric", "series": ["rutile TiO₂ with n times 2 Al for Ti and 1 O vacancy, in the lowest arrangement found, as a (101) film at +2% biaxial strain: the share changes", "rutile TiO₂ with 2 Al for Ti and 1 O vacancy in 8 formula units, in the lowest arrangement found, as a (hkl) film at +2% biaxial strain: the film's plane changes", "rutile TiO₂ with 2 Al for Ti and 1 O vacancy in 8 formula units, in the lowest arrangement found, as a (101) film under biaxial strain: the strain changes"], "method": "Plane-wave PAW DFT in VASP 6.6.1 (a patched build, r10), at 0 K and without spin, in a neutral periodic cell, Ti₆Al₂O₁₅. It has a cutoff of 600 eV, mostly the GW potentials, a correction for Pulay stress, and 16 k-points, moved a quarter of a step off Γ. The learned potential PET-MAD relaxed all 16 distinct arrangements of the added and missing atoms, and the film keeps the stress-free cell's. It then searched for distortions from 33 shaken starts, and PBEsol relaxed its lowest minimum. The arrangements had two searches, of which the second and longer favoured symmetric ones, and replaced the first only if PBEsol put it 3 meV per formula unit lower. As the cell repeats, its added Al atoms form endless sheets of sites under 4.7 Å apart. Each functional relaxed the atoms and the lattice itself, and went on downhill wherever a vibration at Γ was unstable, alone or with a strain, whose stiffness was taken from the learned potential. So only distortions with this cell's period were tried. The film is a bulk cell with no surfaces, which can stretch and shear out of its plane. Its strain is counted from the stress-free cell's lattice in the same functional, with the shear that its dopants' order gives it, and is positive in tension. Force constants are by central differences: along all 66 directions in PBEsol, and along the soft and polar ones (10 in r²SCAN+rVV10 and 11 in the LDA) in the others, with PBEsol's between the rest. Optical permittivities and Born charges are by perturbation theory, which VASP doesn't have for meta-GGAs. So each permittivity that is labelled r²SCAN+rVV10 has that functional's structure and forces, but PBEsol's optical part and Born charges on that structure. For fields of 1 MV/cm, the atoms are relaxed at fixed strain under the field's forces on their zero-field Born charges, with the symmetry that the field leaves. Gaps are on a finer mesh through Γ. A hybrid's is for the r²SCAN+rVV10 structure, as PBEsol's gap there plus the hybrid's change from it on a coarse mesh. The dielectric-dependent hybrid is PBE0 with its share of exact exchange set to 1 over PBEsol's mean optical permittivity there.", "definitions": "Permittivities are relative and at fixed strain, for one domain with classical ions at 0 K, and have no part from moving walls, hopping defects or carriers. a, b and c are the conventional axes of the ideal rutile structure, as this cell deforms them. Where it shears them, values along a, b and c are along the three perpendicular directions that lie nearest to them. A mean is a third of the trace. A numerical range is for every force constant being 0.1 eV/Å² stiffer or softer, and a permittivity is given as over a value where a direction that carries a dipole is too flat to resolve. The permittivity between two fields is the change in electric displacement over the change in field, each applied to the relaxed cell. An axis's soft mode is the lowest transverse vibration that gives at least a tenth of the ions' permittivity along it, or else the one that gives most. Where several give about a tenth, a slight change in the forces can change which that is. Even with no strain, a film's plane can split equal vibrations, and so their share. A negative frequency is an imaginary one. A polar distortion is one that allows a polarisation which the ions on their ideal sites wouldn't, and may be only a dopant's off-centring. Shifts are from the nearest ideal sites, less the anions' mean shift. Their polarisation has no part from the electrons, and includes that of the atoms that move around a dopant or vacancy, which isn't ferroelectricity. Space groups hold within 0.012 Å, and coordinations are Hoppe's effective ones. A cell's framework is the bonds of the cations on Ti's sites, up to 1.3 times each one's mean length. The cell counts as its phase while it keeps most of the ideal framework's bonds, gains few others, and keeps roughly its shape, so it may be tilted, distorted, or rebuilt around a dopant.", "known_errors": ["Against measurements, where the first method is judged by marks that were set beforehand. In these checks alone, a cell with any polar distortion counts as having a 1/ε of 0, since none of the measured crystals is ferroelectric.", "1/ε of rutile, anatase, SnO₂ and GeO₂ at room temperature, in r²SCAN+rVV10, PBEsol and the LDA: 7 values are off by a mean 27%, 31% and 21%, or with signs −23%, −31% and −19% (mark 20%). That misses.", "1/ε of rutile, titanates and BaZrO₃ under 50 K, in r²SCAN+rVV10, PBEsol and the LDA: 6 values are off by a mean 32%, 49% and 31%, or with signs −27%, −49% and −2.7% (mark 20%). That misses.", "1/ε between undoped oxides or their axes, in r²SCAN+rVV10, PBEsol and the LDA: 20 changes are off by 23%, 24% and 26% of their mean size (mark 50%); the sign is right in 20, 20 and 20 of 20 (mark 80%). That passes. Scored again afterwards, with each polar cell's own permittivity: 20 changes are off by 24%, 26% and 26% of their mean size; the sign is right in 20, 19 and 20 of 20.", "1/ε with doping or alloying, in rutile, perovskites and MgO, where Al in rutile has only a sign, in r²SCAN+rVV10, PBEsol and the LDA: 7 changes are off by 132%, 122% and 136% of their mean size (mark 50%); the sign is right in 8, 5 and 7 of 10 (mark 80%). That misses. Scored again afterwards, with each polar cell's own permittivity: 7 changes are off by 62%, 72% and 63% of their mean size; the sign is right in 8, 6 and 7 of 10.", "Anatase's soft mode under strain, with no measurement on strained rutile, in r²SCAN+rVV10, PBEsol and the LDA: 3 changes are off by 113%, 121% and 62% of their mean size (mark 50%); the sign is right in 3, 3 and 3 of 3 (mark 100%). That misses.", "SrTiO₃'s permittivity between ±1 MV/cm at room temperature, from a fit that is probably extrapolated, and which of two directions in rutile a field lowers more, in r²SCAN+rVV10, PBEsol and the LDA: 1 value is off by 39%, 54% and 17%, or with signs 39%, 54% and 17% (mark 30%); the sign is right in 1, 1 and 1 of 1 (mark 100%). That misses.", "Undoped oxides' soft modes at room temperature, in r²SCAN+rVV10, PBEsol and the LDA: 11 values are off by a mean 17%, 27% and 15%, or with signs −14%, −27% and −9% (mark 15%). That misses.", "Lattice constants from rutile to RuO₂, IrO₂ and SnO₂, in r²SCAN+rVV10, PBEsol and the LDA: 6 changes are off by 10%, 17% and 16% of their mean size (mark 20%); the sign is right in 6, 6 and 6 of 6 (mark 100%). That passes.", "Undoped oxides' lattice constants at room temperature, in r²SCAN+rVV10, PBEsol and the LDA: 12 values are off by a mean 0.2%, 0.3% and 1.2%, or with signs −0.2%, −0.3% and −1.2% (mark 0.5%). That passes.", "Undoped oxides' optical permittivity, which for the first method is PBEsol's on its structure, in r²SCAN+rVV10, PBEsol and the LDA: 7 values are off by a mean 15%, 16% and 15%, or with signs 15%, 16% and 15% (mark 10%). That misses.", "Undoped oxides' gaps, mostly optical ones, in HSE06, the dielectric-dependent hybrid, r²SCAN+rVV10, PBEsol and the LDA: 18 values are off by a mean 8%, 6%, 29%, 42% and 40%, or with signs −2.6%, 3.0%, −29%, −42% and −40% (mark 10%); 11 changes are off by 38%, 20%, 38%, 48% and 43% of their mean size (mark 50%); the sign is right in 10, 11, 10, 9 and 10 of 11 (mark 80%). That passes.", "Undoped rutile TiO₂ is much too soft here. Its permittivity in r²SCAN+rVV10 is about 270 along a and 440 along c, against a measured 90 and 167 at room temperature, and 115 and 251 at 4 K (Samara and Peercy). So it probably turns polar too readily with strain or dopants. In PBEsol even the stress-free crystal distorts, by its vibration at (½, ½, ¼), which the real one doesn't.", "A ferroelectric cell's permittivity is that of one frozen domain. So a dopant or strain that makes it more polar can lower it here, and yet raise it at room temperature, by bringing the Curie point nearer. No such permittivity has a check against measurements.", "A finer k-mesh moved a soft mode's force constant by up to 0.1 eV/Å² in rutile, anatase and SrTiO₃, which is about 3% of a permittivity of 100, and 30% of one of 1,000. Equivalent axes can differ by as much. Four cases were repeated whole on finer meshes, which moved their gaps by under 1%.", "In the first 63 repeats in Quantum ESPRESSO, with other potentials, PBEsol's 1/ε differed by a median 3%. Soft crystals differed more: KTaO₃'s permittivity was about 330 here and 2,500 there, and BaO's 109 and 75.", "A doped cell is one arrangement, and not an average over them. So the arrangement, and the cell's shape, can decide the sign of a change, and of a trend with the share.", "The learned potential slightly favours polar forms. Of the first 135 cells that were searched again from another seed, two ended lower, by 1 and 4 meV per formula unit. "], "doubts": ["Some of these results are doubtful; see the notes after them."], "static_permittivity_normal_to_the_film": {"r²SCAN+rVV10": 62.8, "PBEsol": 73.1, "LDA": 62.5}, "static_permittivity_along_a_b_c": {"r²SCAN+rVV10": [27.6, 28.6, 79.4], "PBEsol": [28.0, 29.3, 93.6], "LDA": [28.5, 29.4, 79.6]}, "mean_static_permittivity": {"r²SCAN+rVV10": 45.2, "PBEsol": 50.3, "LDA": 45.8}, "principal_static_permittivities": {"r²SCAN+rVV10": [24.2, 31.1, 80.3], "PBEsol": [23.2, 32.9, 94.9], "LDA": [27.0, 30.1, 80.4]}, "optical_permittivity_along_a_b_c": {"PBEsol on the r²SCAN+rVV10 structure": [5.39, 5.43, 6.46], "PBEsol": [5.32, 5.37, 6.41], "LDA": [5.47, 5.51, 6.51]}, "normal to the film": {"static_permittivity's_numerical_range": {"r²SCAN+rVV10": [61.1, 64.6], "PBEsol": [70.7, 75.7], "LDA": [60.9, 64.2]}, "permittivity_between_fields_of_±1_MV_per_cm": {"r²SCAN+rVV10": 62.2, "PBEsol": 71.6, "LDA": 61.5}, "polarisation_gained_in_each_field_uC_per_cm2": {"r²SCAN+rVV10": [5.29, 5.54], "PBEsol": [5.96, 6.54], "LDA": [5.26, 5.45]}, "energy_stored_in_each_field_J_per_cm3": {"r²SCAN+rVV10": [2.6, 2.77], "PBEsol": [2.9, 3.27], "LDA": [2.57, 2.71]}}, "soft_mode_along_a_b_c_per_cm": {"r²SCAN+rVV10": [250, 253, 131], "PBEsol": [272, 244, 123], "LDA": [266, 254, 131]}, "its_share_of_the_ions'_permittivity": {"r²SCAN+rVV10": [0.11, 0.24, 0.58], "PBEsol": [0.21, 0.19, 0.67], "LDA": [0.13, 0.21, 0.46]}, "the_cell's_lowest_and_highest_optical_vibration_per_cm": {"PBEsol": [85, 838]}, "gap_eV": {"r²SCAN+rVV10": 2.54, "PBEsol": 2.16, "LDA": 2.11, "HSE06": 3.77, "dielectric-dependent hybrid": 3.79}, "dielectric-dependent_hybrid's_share_of_exact_exchange": 0.174, "space_group": {"r²SCAN+rVV10": "P1, whose arrangement is itself polar", "PBEsol": "P1, whose arrangement is itself polar", "LDA": "P1, whose arrangement is itself polar"}, "a_b_c_A": {"r²SCAN+rVV10": [4.588, 4.625, 2.94], "PBEsol": [4.604, 4.64, 2.933], "LDA": [4.554, 4.594, 2.914]}, "angles_deg": {"r²SCAN+rVV10": [89.4, 91.2, 88.2], "PBEsol": [89.4, 91.2, 87.9], "LDA": [89.5, 91.3, 88.2]}, "volume_per_formula_unit_A3": {"r²SCAN+rVV10": 31.17, "PBEsol": 31.3, "LDA": 30.46}, "mean_polar_shift_of_Ti_along_a_b_c_A": {"r²SCAN+rVV10": [-0.053, -0.051, 0.043], "PBEsol": [-0.058, -0.056, 0.047], "LDA": [-0.046, -0.045, 0.042]}, "polarisation_of_the_ions'_shifts_by_formal_charges_uC_per_cm2": {"r²SCAN+rVV10": 15.3, "PBEsol": 16.6, "LDA": 14.2}, "as_a_film": {"normal_along_a_b_c": [0.54, -0.01, 0.84], "mean_stress_in_the_plane_GPa": {"r²SCAN+rVV10": 6.1, "PBEsol": 5.6, "LDA": 6.2}, "energy_over_the_stress-free_cell_meV_per_formula_unit": {"r²SCAN+rVV10": 24.6, "PBEsol": 22.2, "LDA": 24.2}}, "what_explains_them_in_r²SCAN+rVV10": {"by_element": {"Al": {"mean_bond_A": 1.886, "shortest_bond_A": 1.78, "coordination": 5.4, "largest_shift_A": 0.28, "mean_PBEsol_born_charge_along_a_b_c_e": [3.43, 3.47, 3.54]}, "Ti": {"mean_bond_A": 1.932, "shortest_bond_A": 1.75, "coordination": 5.3, "largest_shift_A": 0.46, "mean_PBEsol_born_charge_along_a_b_c_e": [4.97, 5.02, 6.35]}, "O": {"largest_shift_A": 0.29, "mean_PBEsol_born_charge_along_a_b_c_e": [-2.45, -2.47, -3.01]}}, "framework's_bonds": {"ideal": 45, "lost": 0, "new": 0}, "cations_on_the_sites_beside_each_anion_vacancy": ["Al Ti Ti"], "valence_edge": {"over_the_mean_potential_at_the_oxygen_cores_eV": 122.65, "elements'_shares": {"O": 0.97}}, "conduction_edge": {"over_the_mean_potential_at_the_oxygen_cores_eV": 125.19, "elements'_shares": {"Ti": 0.89, "O": 0.09}}}, "changes": {"from": "rutile TiO₂ with 2 Al for Ti and 1 O vacancy in 8 formula units, in the lowest arrangement found, as a (101) film at 0% biaxial strain", "1000 over the static permittivity normal to the film": {"r²SCAN+rVV10": -1.1, "PBEsol": -1.2, "LDA": -1.1, "methods_agree_on_the_sign": "yes"}, "1000 over the mean static permittivity": {"r²SCAN+rVV10": -1.7, "PBEsol": -2.2, "LDA": -1.3, "methods_agree_on_the_sign": "yes"}, "the permittivity between fields of ±1 MV/cm normal to the film": {"r²SCAN+rVV10": 4.1, "PBEsol": 5.8, "LDA": 3.5, "methods_agree_on_the_sign": "yes"}, "the gap, in eV": {"r²SCAN+rVV10": -0.03, "PBEsol": -0.01, "LDA": -0.03, "HSE06": -0.03, "dielectric-dependent hybrid": 0.01, "methods_agree_on_the_sign": "too close to tell"}}, "r²SCAN+rVV10_structure": {"cell_A": [[4.656, 4.704, -0.038], [4.518, -4.545, -0.073], [-4.534, -0.122, -5.824]], "fractional_positions": {"Al": "0.3699 0.8678 0.7349; 0.8738 0.3941 0.7900", "Ti": "0.1035 0.6308 0.2620; 0.3259 0.2541 0.5060; 0.5809 0.1012 0.2024; 0.9804 0.9972 0.9964; 0.7323 0.7520 0.5033; 0.4658 0.4952 0.9914", "O": "0.3725 0.1751 0.7407; 0.3762 0.5647 0.7384; 0.0597 0.7520 0.5067; 0.4514 0.7538 0.5049; 0.1338 0.3201 0.2599; 0.1383 0.9411 0.2624; 0.1873 0.4953 0.9900; 0.8809 0.0800 0.7537; 0.8786 0.6773 0.7581; 0.6070 0.2555 0.5123; 0.6248 0.4262 0.2528; 0.2955 0.9891 0.9797; 0.6865 0.9963 0.9893; 0.6236 0.8242 0.2485; 0.8065 0.5070 0.0161"}}, "notes_on_the_results": {"doubts": ["In r²SCAN+rVV10 and PBEsol the cell is polar, so its permittivity may be a frozen ferroelectric's, and far from that at room temperature."]}, "run_times": ["a search with the learned potential PET-MAD, 2 runs (23 atoms): 59 to 105 s each on 16 vCPUs (Intel Xeon).", "a search with the learned potential PET-MAD (23 atoms): 110 s on 32 vCPUs (Intel Xeon).", "PBEsol relaxation in VASP, 9 runs (23 atoms): 138 to 295 s each on 16 vCPUs (AMD EPYC, Intel Xeon).", "PBEsol forces on displaced atoms in VASP, 16 runs (23 atoms): 676 to 1,400 s each on 16 vCPUs (AMD EPYC, Intel Xeon).", "r²SCAN+rVV10 relaxation in VASP, 2 runs (23 atoms): 783 to 969 s each on 16 vCPUs (AMD EPYC).", "PBEsol permittivity and Born charges by perturbation theory in VASP, 3 runs (23 atoms): 806 to 1,410 s each on 16 vCPUs (AMD EPYC, Intel Xeon).", "r²SCAN+rVV10 forces on displaced atoms in VASP, 11 runs (23 atoms): 558 to 879 s each on 16 vCPUs (AMD EPYC, Intel Xeon).", "r²SCAN+rVV10 relaxation under constant forces in VASP, 2 runs (23 atoms): 1,024 to 1,074 s each on 16 vCPUs (AMD EPYC, Intel Xeon).", "r²SCAN+rVV10 levels on a fine mesh in VASP (23 atoms): 396 s on 16 vCPUs (AMD EPYC).", "PBEsol relaxation under constant forces in VASP, 2 runs (23 atoms): 249 to 297 s each on 16 vCPUs (AMD EPYC).", "PBEsol levels on a fine mesh in VASP, 3 runs (23 atoms): 237 to 267 s each on 16 vCPUs (AMD EPYC).", "LDA relaxation in VASP, 2 runs (23 atoms): 231 to 286 s each on 16 vCPUs (AMD EPYC, Intel Xeon).", "LDA forces on displaced atoms in VASP, 5 runs (23 atoms): 158 to 824 s each on 16 vCPUs (AMD EPYC).", "LDA permittivity and Born charges by perturbation theory in VASP (23 atoms): 796 s on 16 vCPUs (AMD EPYC).", "LDA relaxation under constant forces in VASP, 2 runs (23 atoms): 202 to 310 s each on 16 vCPUs (AMD EPYC).", "LDA levels on a fine mesh in VASP (23 atoms): 151 s on 16 vCPUs (Intel Xeon).", "HSE06 single point in VASP, 2 runs (23 atoms): 455 to 666 s each on 32 vCPUs (AMD EPYC).", "dielectric-dependent hybrid single point in VASP (23 atoms): 620 s on 32 vCPUs (AMD EPYC)."]}